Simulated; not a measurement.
{"formula": "TaCoIrZn", "space_group": "F-43m", "property": "relaxed structure and formation energy", "method": {"name": "r²SCAN", "program": "dft", "known_error": "On magnetic metals in our tests, it missed measured formation enthalpies by 0.08 eV per atom and volumes by 2% on average. Its competing phases and elements may have used any of our builds. Put on one zero, their energies agreed within 0.13 meV per atom in nine of ten, but about one magnetic run in fifty ended in another state."}, "notes": ["A learned potential took the relaxation's first steps, and DFT finished it. No distortion of lower symmetry was looked for, except any that an order of spins or orbitals brings, so the crystal may be unstable against one.", "The values with spin–orbit coupling rest on a further run, with no atom moved and the spins started along c. All the others leave it out.", "The hull is built from a list of measured and predicted phases of these elements, in the same method. Most of those were relaxed by a learned potential and then loosely by DFT, which in a few left the potential's cell as it was.", "In our tests the cohesive energies of 22 transition metals missed by 0.4 eV per atom on average, and a compound carries its elements' errors in proportion.", "The states at the Fermi level are averaged over about 0.1 eV.", "Our list of phases has no other structure of this formula, so none was compared.", "r²SCAN puts the magnetic metals Cr, Fe and Co too low in energy beside many of their compounds, so one that has been made can seem unstable, most of all where that element is among its competing phases. In our tests, the formation energies of CoSb, Co₂P, Zr₂Co, HfCo₂, FeGe, FeSi and Cr₃Si lay about 0.1 to 0.2 eV per atom above measured ones, but those of Pt's alloys with Cr or Fe (CrPt₃, FePt, FePt₃ and Fe₃Pt) lay about as far below.", "r²SCAN can give a metal moments that are too large, or that the real one lacks, and can choose the wrong order."], "caution": "Some of these results are doubtful; see the notes after them.", "values": {"formation_energy_eV_per_atom": -0.448, "energy_above_hull_meV_per_atom": 0, "cohesive_energy_eV_per_atom": 5.77, "band_gap_eV": 0.0, "states_at_fermi_level_per_eV_per_atom": 0.31, "unenhanced_sommerfeld_coefficient_mJ_per_K2_per_mol_of_atoms": 0.72, "density_g_per_cm3": 14.65, "volume_Å3_per_atom": 14.09, "magnetic_order": "antiferromagnetic", "kind_of_order_is_decided_in_this_method": true, "net_moment_μB_per_formula_unit": 0.0, "formation_energy_with_spin_orbit_eV_per_atom": -0.449, "band_gap_with_spin_orbit_eV": 0.0, "states_at_fermi_level_with_spin_orbit_per_eV_per_atom": 0.31, "dimensions_of_bonding": 3, "is_polar": false, "nearest_neighbours_Å": {"Co–Zn": 2.64, "Ta–Co": 2.64, "Ta–Ir": 2.64}, "neighbours": {"Ta": "4 Co at 2.64 Å, 4 Ir at 2.64 Å and 6 Zn at 3.04 Å", "Co": "4 Zn at 2.64 Å, 4 Ta at 2.64 Å and 6 Ir at 3.04 Å", "Ir": "4 Ta at 2.64 Å, 4 Zn at 2.64 Å and 6 Co at 3.04 Å", "Zn": "4 Co at 2.64 Å, 4 Ir at 2.64 Å and 6 Ta at 3.04 Å"}, "lowest_mixture_of_other_formulas": [{"formula": "TaCo2Zn", "space_group": "Fm-3m", "share_of_atoms": 0.5, "formation_energy_eV_per_atom": -0.216, "structure_is_from": "the Materials Project"}, {"formula": "TaIr2Zn", "space_group": "I4/mmm", "share_of_atoms": 0.5, "formation_energy_eV_per_atom": -0.64, "structure_is_from": "Alexandria"}], "energy_above_that_mixture_meV_per_atom": -20}, "structure": {"cell": {"a": 6.087}, "sites": [["Ta", "4a", 0, 0, 0], ["Co", "4c", 0.25, 0.25, 0.25], ["Ir", "4d", 0.75, 0.75, 0.75], ["Zn", "4b", 0.5, 0.5, 0.5]], "relaxed_in": "r²SCAN", "before_relaxation": {"source": "a calculated one from the Open Quantum Materials Database", "space_group": "F-43m", "cell": {"a": 6.111}, "sites": [["Ta", "4a", 0, 0, 0], ["Co", "4c", 0.25, 0.25, 0.25], ["Ir", "4d", 0.75, 0.75, 0.75], ["Zn", "4b", 0.5, 0.5, 0.5]]}}, "notes_on_the_results": {"notes": ["The formation energy is relative to bcc Ta, ferromagnetic fcc Co (lower in r²SCAN than its usual form), fcc Ir and hcp Zn.", "In its magnetic order, a distortion strains the crystal by up to 0.3%, which is averaged out in the structure that is given."]}, "run_times": {"relaxation_and_ground_state": ["The learned potential PET-OMat, first guess at the structure, which DFT may not use (4 atoms): 9 s on 4 vCPUs (AMD EPYC).", "r²SCAN single point, 8 runs: from 6 s (4 atoms, 8×8×8 k-mesh, light settings) to 41 s (8 atoms, 768 k-points, spin-polarised) on 4 vCPUs (AMD EPYC), summing to 2.3 min.", "r²SCAN relaxation (4 atoms, 9×9×9 k-mesh, spin-polarised, 4 steps): 11 s on 4 vCPUs (AMD EPYC).", "r²SCAN relaxation, 2 runs (spin-polarised, 4 steps): 11 s (8 atoms, 768 k-points) and 14 s (4 atoms, 16×16×16 k-mesh) on 16 vCPUs (AMD EPYC).", "r²SCAN single point with band energies (8 atoms, 768 k-points, bands at 193 k-points, spin-polarised): 20 s on 16 vCPUs (AMD EPYC).", "r²SCAN single point with density of states (8 atoms, 245 k-points, 1,960-point k-mesh for the density of states, spin-polarised): 21 s on 16 vCPUs (AMD EPYC).", "r²SCAN+SOC single point with density of states (8 atoms, 245 k-points, 1,960-point k-mesh for the density of states): 27 s on 16 vCPUs (AMD EPYC).", "Together these used 35 vCPU-minutes."]}}